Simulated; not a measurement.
{"formula": "Sr2NiCu3Ge4", "space_group": "P-4m2", "property": "orbital make-up of the electronic states", "method": {"name": "r²SCAN, with Löwdin's projections of the states", "program": "our DFT code", "known_error": "In our tests on 61 crystals, our DFT code and VASP agreed within 0.05 eV on a centre and 1 point on a share nine times in ten, but another choice of orbitals often changes a share by 10 to 60% of itself, and typically moves a centre by 0.1 eV, or by 0.3 for an early metal's d and 0.7 for a metal's p."}, "notes": ["Our DFT code projects the states on free atoms' orbitals, made orthogonal by Löwdin's method, and our own script averages over energy, so counts and shares are approximate.", "A shell's centre is the mean energy of the middle 80% of its filled states, over all its element's atoms, and its marks are the means around their 10% and 90% points. Its count includes its share of the bonds, so a formally empty shell has one too.", "Energies are from the Fermi level, and states are counted down to −12 eV, or −17 for Ge 4s and Ge 4p. A shell may have gaps between its marks, so its centre is a mean and needn't be a level. Weight in a distant band can pull a mark far out, and the centre too.", "Densities of states are of both spins, and are converged to about 5%, except beside narrow peaks and in dips. Those at the Fermi level are averaged over about 0.1 eV, so beside a steep edge they take in its tail.", "The rest of the states lies in shells that aren't named, such as most elements' outer s, or in no orbital, as between the atoms. Most metals' empty p shells aren't projected on, so their neighbours' counts and shares take in part of that weight.", "The empty d shell of Sr is projected on for the shares, and not for the counts.", "The d shell of Sr is wide enough to take in part of the neighbours' states, so its weight at the Fermi level can be too high."], "structure": {"cell": {"a": 4.243, "c": 10.085}, "sites": [["Sr", "2g", 0, 0.5, 0.2462], ["Ni", "1a", 0, 0, 0], ["Cu", "1b", 0.5, 0.5, 0], ["Cu", "2g", 0, 0.5, 0.6315], ["Ge", "1c", 0.5, 0.5, 0.5], ["Ge", "1d", 0, 0, 0.5], ["Ge", "2g", 0, 0.5, 0.8826]], "relaxed_in": "r²SCAN", "starting_structure": "a calculated one from the Alexandria database"}, "values": {"filled_shells": {"Ni 3d": {"electrons_per_atom": 8.9, "centre_eV": -1.81, "lower_mark_eV": -2.9, "upper_mark_eV": -0.7}, "Cu 3d": {"electrons_per_atom": 9.7, "centre_eV": -3.43, "lower_mark_eV": -4.2, "upper_mark_eV": -2.4}, "Ge 4s": {"electrons_per_atom": 1.6, "centre_eV": -8.58, "lower_mark_eV": -10.5, "upper_mark_eV": -3.0}, "Ge 4p": {"electrons_per_atom": 3.4, "centre_eV": -2.91, "lower_mark_eV": -5.7, "upper_mark_eV": -0.6}}, "states_at_the_fermi_level_per_eV_per_atom": 0.44, "mean_states_per_eV_per_atom_in_ranges_from_the_fermi_level": {"−1.5 to 0 eV": 0.58, "−0.3 to 0 eV": 0.47, "0 to 0.3 eV": 0.44, "0 to 1.5 eV": 0.33}, "shares_at_the_fermi_level_percent": {"Ge 4p": 42, "Sr 4d": 18, "Ni 3d": 17, "Cu 3d": 9, "Ge 4s": 5, "the rest": 8}, "states_at_the_fermi_level_per_eV_per_atom_of_its_element": {"Sr 4d": 0.4, "Ni 3d": 0.75, "Cu 3d": 0.14, "Ge 4s": 0.058, "Ge 4p": 0.47}}, "ground_state": {"method": "r²SCAN", "program": "our DFT code", "energy_above_hull_meV_per_atom": 52, "magnetic_order": "none"}, "notes_on_the_results": {"notes": ["Within 1.5 eV of the Fermi level the density of states, per eV and atom and averaged over about 0.1 eV, is highest (0.97) at the lower end of that range. Within 1.5 eV of the Fermi level it is lowest (0.22) at +1.15 eV."]}, "run_times": {"this_property": ["Our DFT code, r²SCAN single point with density of states, 2 runs (10 atoms, 324 k-points, 1,792-point k-mesh for the density of states): 38 to 42 s each on 16 vCPUs (AMD EPYC).", "Of these, the runs added for the analysis of the shells (methods run: r²SCAN) used 11 vCPU-minutes.", "Of these, the runs added for the analysis of the Fermi level (methods run: r²SCAN) used 10 vCPU-minutes.", "A calculation may also rest on runs that weren't added for it."]}}